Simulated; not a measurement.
{"formula": "Mn3CrO6", "space_group": "R-3", "property": "effective masses", "method": {"name": "r²SCAN+U without spin–orbit coupling or phonons, as the bare bands' conductivity masses, averaged over each edge's carriers at 300 K", "program": "The DFT code and BoltzTraP2 26.3.1"}, "notes": ["A carrier's mass is the harmonic mean over directions.", "The distance to the next band is the least at one k-point, among the states within 0.1 eV of the edge.", "A density-of-states mass is that of one band with both spins which would hold as many carriers.", "The moments are held in their order, which a real crystal may have lost at 300 K. Another order, even of nearly the same energy, can halve or double a heavy mass.", "These masses can depend strongly on the U, and with the same U two codes differed by a quarter in one of our tests. Real carriers in such a crystal may hop as small polarons, which are left out.", "Coordinates of k are in the reciprocal axes of the conventional cell.", "The remaining notes are on the crystal's structure and ground state.", "In our tests on oxides, the gap in r²SCAN with a U missed measured ones by 0.5 eV on average, and was about as often too wide as too narrow.", "r²SCAN+U can choose the wrong magnetic order, or give one to a crystal that really has none."], "caution": "Some of these results are doubtful; see the notes after them.", "values": {"electron_mass_mₑ": 2.8, "electron_masses_by_direction_mₑ": {"in the ab plane": 3.0, "along c": 2.5}, "electron_density_of_states_mass_mₑ": 2.5, "effective_density_of_conduction_states_at_300_K_per_cm3": 1e+20, "conduction_bottom_at": "near k = (0.02, −0.01, 0.2)", "distance_to_the_next_conduction_band_of_its_spin_eV": 0.13, "distance_to_the_conduction_bottom_of_the_other_spin_eV": 1.87, "hole_mass_mₑ": 4.4, "hole_masses_by_direction_mₑ": {"in the ab plane": 6.3, "along c": 2.7}, "hole_density_of_states_mass_mₑ": 4.5, "effective_density_of_valence_states_at_300_K_per_cm3": 2.4e+20, "valence_top_at": "near k = (0.02, −0.01, 0.2)", "distance_to_the_next_valence_band_of_its_spin_eV": 0.07, "distance_to_the_valence_top_of_the_other_spin_eV": 1.57}, "structure": {"cell": {"a": 8.611, "c": 9.589}, "sites": [["Mn", "18f", 0.0376, 0.2796, 0.2011], ["Cr", "3a", 0, 0, 0], ["Cr", "3b", 0, 0, 0.5], ["O", "18f", 0.0028, 0.1983, 0.3929], ["O", "18f", 0.0035, 0.1804, 0.873]], "relaxed_in": "r²SCAN+U (U = 1.7 eV on Mn and 1 eV on Cr)", "starting_structure": "a calculated one from the Open Quantum Materials Database"}, "ground_state": {"method": "r²SCAN+U", "program": "dft", "energy_above_hull_meV_per_atom": 67, "magnetic_order": "ferromagnetic"}, "notes_on_the_results": {"notes": ["The gap of these bands, 0.69 eV, is well under HSE06's, 2.10, but HSE06 can overstate the gaps of such compounds, so either may be the nearer.", "The remaining notes are on the crystal's structure and ground state.", "The crystal lies 67 meV per atom above another structure of this formula, one from our own calculations in space group Ia-3."], "on_the_method": {"known_error": "We have no test on magnets or on bands as narrow as its holes', whose masses depend strongly on the functional and the U, and whose real carriers often hop as small polarons."}}, "run_times": {"this_property": ["r²SCAN+U single point with band energies, 6 runs (20 atoms, 196 k-points, spin-polarised): from 11 s (bands at 2 k-points) to 1.9 min (bands at 320 k-points) on 16 vCPUs (AMD EPYC), summing to 5.0 min.", "BoltzTraP2, band interpolation and Boltzmann transport (20 atoms, 7 bands, 569 irreducible k-points): 8 s on 4 vCPUs (AMD EPYC).", "Together these used 80 vCPU-minutes."]}}